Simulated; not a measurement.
{"material": "amorphous Pr₀.₆Mg₀.₄O₁.₃ on GaN", "family": "amorphous insulators on GaN and silicon carbide", "design": {"channel": "GaN", "host": "Pr", "guest": "Mg", "share": 0.4, "nitrogen": 0}, "what": "band alignment of amorphous Pr₀.₆Mg₀.₄O₁.₃ on GaN(0001)", "method": "The line-up is the mean of 10 stacks in r²SCAN, and the insulator's edges are the median of 6 vibrating cells in dielectric-dependent PBE0. All were quenched with the learned potential PET-MAD. The channel's edges are HSE06's, with spin–orbit coupling. The code is our DFT code, but for the channel's lattice and spin–orbit shift and the permittivity, which are VASP's. The interfaces are abrupt, with no interlayer. A stack has a gap if r²SCAN gives it over 0.3 eV at its one k-point. The others are averaged in, and the barriers are unsound if they are the majority. The optical permittivity is from r²SCAN in VASP.", "check_against_measurements": {"summary": "Barriers for holes were compared with 18 photoemission values from three groups, mostly of simple oxides on GaN. A change of insulator within one group's values was 0.63 eV off, against 1.03 eV for predicting no change, but among the metal oxides alone it was hardly better than predicting no change. Barriers for electrons failed the same check (1.6 eV off, no better than no change), and oxynitrides, the interface's own dipole and the other properties are unchecked.", "properties": {"barrier for holes": {"bar": "missed, with an error in a change of 0.63 eV, where 0.5 was allowed and predicting no change gives 1.03", "least_change_taken_as_resolved": "0.65 eV"}}, "failed": {"barrier for electrons": "an error in a change of 1.63 eV, against a bar of 0.50 and 1.60 for predicting no change"}}, "known_limit": "Against 12 measured cases on GaN and SiC, ten of this method's conduction edges were within about 0.8 eV, as often high as low. MgO's was about 3 eV too low, and that of an oxide of Al and Ti 1.5 eV too high. So a change in the barrier for electrons between insulators was no better than predicting none. Where our DFT code holds a lanthanide's 4f shell in the core, it uses pslibrary's PAW files with an added f projector. That projector was set by agreement with VASP, so a repeat in VASP isn't wholly independent.", "caveats": ["The learned potential treated Pr as La. DFT has Pr with its 4f shell in the core, so the edges leave out any 4f levels.", "By our own rule, a cell is partly crystallised if its cations' strongest Bragg peak is over half a perfect crystal's. Glassy ones have 0.15 to 0.4 of it, and some lie between.", "The hybrid's gaps of these glasses can miss those of real films by about 2 eV either way. Silica's is 9.9 eV against a measured 8.9 (Afanas'ev and Stesmans, 2000), and MgO's barriers on GaN are 2.3 eV for holes and 0.1 for electrons, against a measured 1.2 and 2.8 (Supardan and colleagues, 2019)."], "percent_of_stacks_with_a_gap": 100.0, "channel_gap_ev": 3.154, "values": {"electron_barrier_ev": 1.223, "hole_barrier_ev": 0.669, "insulator_gap_ev": 5.046, "density_g_cm3": 5.378, "optical_permittivity": 3.788}, "standard_errors_of_sampling": {"electron_barrier_ev": 0.136, "hole_barrier_ev": 0.119, "insulator_gap_ev": 0.092, "density_g_cm3": 0.052, "optical_permittivity": 0.022}, "partly_crystallised_but_counted_with_the_rest": {"stacks": "0 of 10", "cells_of_the_glass": "0 of 6"}, "definitions": "The barrier for holes is the channel's valence edge less the insulator's, and that for electrons is the insulator's conduction edge less the channel's. By our own rule, the glass's valence edge passes over one filled level for every 20 anions, which in oxides usually puts it 0.2 to 0.7 eV under the highest, and with nitrogen can put it further. Its conduction edge passes over up to as many empty levels that are spread over fewer than ten atoms.", "run_times": ["r²SCAN and HSE06 on the channel's crystal in our DFT code (4 atoms): 11 s on 16 vCPUs (Intel Xeon).", "melt, quench and vibrations of the glass with PET-MAD, 6 runs (99 atoms): 1,389 to 1,573 s each on 4 vCPUs (AMD EPYC).", "r²SCAN relaxation of the glass in our DFT code, 6 runs (99 atoms): 199 to 1,887 s each on 16 vCPUs (Intel Xeon).", "levels of the glass in our DFT code, once with HSE06 and twice with dielectric-dependent PBE0, 6 runs (99 atoms): 348 to 487 s each on 16 vCPUs (Intel Xeon).", "melt and quench of the insulator on the channel with PET-MAD, 10 runs (285 atoms): 791 to 1,974 s each on 16 vCPUs (AMD EPYC, Intel Xeon).", "r²SCAN relaxation of the stack in our DFT code, 10 runs (375 atoms): 391 to 1,023 s each on 16 vCPUs (AMD EPYC, Intel Xeon)."]}